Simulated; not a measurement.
{"formula": "TlAgTeF6", "space_group": "P3", "property": "orbital make-up of the electronic states", "method": {"name": "r²SCAN, with Löwdin's projections of the states", "program": "our DFT code", "known_error": "In our tests on 61 crystals, our DFT code and VASP agreed within 0.05 eV on a centre and 1 point on a share nine times in ten, but another choice of orbitals often changes a share by 10 to 60% of itself, and typically moves a centre by 0.1 eV, or by 0.3 for an early metal's d and 0.7 for a metal's p."}, "notes": ["Our DFT code projects the states on free atoms' orbitals, made orthogonal by Löwdin's method, and our own script averages over energy, so counts and shares are approximate.", "A shell's centre is the mean energy of the middle 80% of its filled states, over all its element's atoms, and its marks are the means around their 10% and 90% points. Its count includes its share of the bonds, so a formally empty shell has one too.", "What a shell has below the lowest energy that is counted, as in the 2s bands of N, O and F, is left out, so its count can be short.", "Energies are from the valence-band top, and states are counted down to −12 eV, or −17 for Tl 6s and Te 5s. A shell may have gaps between its marks, so its centre is a mean and needn't be a level. Weight in a distant band can pull a mark far out, and the centre too.", "The shares of the highest filled and the lowest empty state are means over any states that are degenerate with them. Those within 0.3 eV can differ, since a flatter band nearby can outweigh that state.", "These states are calculated without spin–orbit coupling, which would split Te 5p and Tl 6p.", "The remaining notes are on the crystal's structure and ground state.", "r²SCAN puts Cu's and Ag's filled d levels too high, so such a compound's gap is typically 1 to 2 eV too narrow, and can close.", "With spin–orbit coupling a gap in r²SCAN is usually too narrow, so it needn't be nearer the real one than the gap without."], "caution": "Some of these results are doubtful; see the notes after them.", "structure": {"cell": {"a": 6.425, "c": 4.305}, "sites": [["Tl", "1a", 0, 0, 0], ["Ag", "1b", "1/3", "2/3", 0.468], ["Te", "1c", "2/3", "1/3", 0.4325], ["F", "3d", 0.3177, 0.0178, 0.5484], ["F", "3d", 0.4606, 0.3736, 0.1364]], "relaxed_in": "r²SCAN", "starting_structure": "a calculated one from the Alexandria database"}, "values": {"filled_shells": {"Tl 6s": {"electrons_per_atom": 1.9, "centre_eV": -1.69, "lower_mark_eV": -4.8, "upper_mark_eV": -0.2}, "Tl 6p": {"electrons_per_atom": 0.4, "centre_eV": -3.48, "lower_mark_eV": -5.3, "upper_mark_eV": -1.2}, "Ag 4d": {"electrons_per_atom": 9.9, "centre_eV": -0.67, "lower_mark_eV": -2.2, "upper_mark_eV": -0.1}, "Te 5s": {"electrons_per_atom": 1.6, "centre_eV": -8.53, "lower_mark_eV": -11.0, "upper_mark_eV": -0.7}, "Te 5p": {"electrons_per_atom": 1.5, "centre_eV": -5.58, "lower_mark_eV": -6.2, "upper_mark_eV": -1.8}, "F 2p": {"electrons_per_atom": 5.6, "centre_eV": -3.67, "lower_mark_eV": -5.9, "upper_mark_eV": -1.7}}, "shares_within_0.3_eV_of_the_valence_band_top_percent": {"Ag 4d": 66, "F 2p": 24, "Tl 6s": 6, "Te 5s": 2, "Te 5p": 1, "the rest": 1}, "shares_within_0.3_eV_of_the_conduction_band_bottom_percent": {"Tl 6p": 18, "Te 5p": 18, "F 2p": 13, "Ag 4d": 1, "Tl 6s": 1, "the rest": 48}, "shares_of_the_highest_filled_state_percent": {"Ag 4d": 57, "F 2p": 31, "Te 5s": 5, "Tl 6s": 4, "Te 5p": 1, "the rest": 1}, "shares_of_the_lowest_empty_state_percent": {"Tl 6p": 21, "Te 5p": 19, "F 2p": 14, "Ag 4d": 1, "the rest": 45}}, "ground_state": {"method": "r²SCAN", "program": "our DFT code", "energy_above_hull_meV_per_atom": 57, "magnetic_order": "none"}, "notes_on_the_results": {"notes": ["The rest of the states lies in shells that aren't named, such as most elements' outer s, or in no orbital, as between the atoms. At the conduction-band bottom it is so large that the named shells are a poor description. Most metals' empty p shells aren't projected on, so their neighbours' counts and shares take in part of that weight.", "The remaining notes are on the crystal's structure and ground state.", "The crystal's relaxation began in space group P1 with 9 atoms in the primitive cell, and ended within 0.03 Å of the higher symmetry of space group P3."]}, "run_times": {"this_property": ["Our DFT code, r²SCAN single point with density of states (9 atoms, 150 k-points, 1,300-point k-mesh for the density of states): 54 s on 16 vCPUs (Intel Xeon)."]}}